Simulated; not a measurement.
{"formula": "Cs2AgInF6", "space_group": "Fm-3m", "property": "Bader charges", "method": {"name": "r²SCAN, with Bader's analysis of the density", "program": "our DFT code", "known_error": "In our tests on over 100 crystals, our DFT code's and VASP's mean charges of an element differed by 0.01 e in the median, and by about 0.3 e at most, in perchlorates, where our DFT code's match a calculation with all the electrons."}, "notes": ["A Bader charge is not an oxidation state: in a salt it's usually smaller, and in an alloy it also counts how the atoms share the space.", "Our own script averages the atoms' charges, and gives any maximum of the density on a bond between two like atoms of a non-metal or metalloid to those atoms.", "The remaining notes are on the crystal's structure and ground state.", "r²SCAN puts Cu's and Ag's filled d levels too high, so such a compound's gap is typically 1 to 2 eV too narrow, and can close."], "values": {"mean_charges_e": {"Cs": 0.92, "Ag": 0.81, "In": 2.16, "F": -0.8}, "mean_basin_volumes_Å3": {"Cs": 32.9, "Ag": 18.9, "In": 11.0, "F": 15.0}}, "structure": {"cell": {"a": 9.055}, "sites": [["Cs", "8c", 0.25, 0.25, 0.25], ["Ag", "4a", 0, 0, 0], ["In", "4b", 0.5, 0.5, 0.5], ["F", "24e", 0.2696, 0, 0]], "relaxed_in": "r²SCAN", "starting_structure": "a calculated one from the Materials Project"}, "ground_state": {"method": "r²SCAN", "program": "our DFT code", "energy_above_hull_meV_per_atom": 0, "magnetic_order": "none"}, "run_times": {"this_property": ["Our DFT code, r²SCAN single point with Bader charges (10 atoms, 6×6×6 k-mesh): 9 s on 4 vCPUs (Intel Xeon)."]}}